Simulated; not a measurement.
{"formula": "Sr3Y3ScS8", "space_group": "R-3m", "property": "band gap", "method": {"name": "HSE06, without phonons or spin–orbit coupling", "program": "dft", "known_error": "In our tests HSE06 closed several narrow gaps, of up to 0.3 eV, and an optical one of 0.75 eV. A zero can also be false where the real crystal has a lower symmetry."}, "notes": ["The calculation keeps the crystal's symmetry, so it could miss a gap that needs orbitals or charges to order, or atoms to pair."], "structure": {"cell": {"a": 7.925, "c": 20.483}, "sites": [["Sr", "9d", 0.5, 0, 0.5], ["Y", "9e", 0.5, 0, 0], ["Sc", "3a", 0, 0, 0], ["S", "6c", 0, 0, 0.2567], ["S", "18h", 0.1606, 0.8394, 0.0726]], "relaxed_in": "r²SCAN", "starting_structure": "a calculated one from the Alexandria database"}, "values": {"band_gap_eV": 0.0}, "ground_state": {"method": "r²SCAN", "program": "dft", "energy_above_hull_meV_per_atom": 34, "band_gap_eV": 0.0, "magnetic_order": "none"}, "notes_on_the_results": {"notes": ["The remaining notes are on the crystal's structure and ground state.", "The ground state's Fermi level lies about 0.9 eV above a gap of about 2.0 eV, with 2 electrons between them for every 15 atoms."]}, "run_times": {"this_property": ["HSE06 single point with band energies (15 atoms, 50 k-points, bands at 5 k-points): 45 s on 16 vCPUs (AMD EPYC)."]}}